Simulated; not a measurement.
{"fragment": "C2H4", "formula": "C2H4", "covered_by": "Zn*, 10 in the cell, or 9.7 a nm²", "face": "Ir(111)", "about": "Part of a network of reactions for the thermal atomic layer deposition of Ir on itself. The slab was cut from the crystal at rev-vdW-DF2's lattice (a = 3.859 Å), and is 11.1 Å thick, with its lowest 67% of atoms held. In rev-vdW-DF2's tests of this slab with Cl, CO and an adatom, a finer k-mesh than the energies' moved an energy of adsorption by up to 0.02 eV (1.0%), a wider cell (where the site was the same) by 0.05 eV (2.3%), and more held layers by 0.06 eV (2.9%), where the percentages are of those energies' mean size.", "method": "Plane-wave PAW DFT in our DFT code. rev-vdW-DF2 made the structures and vibrations, from starts that learned potentials proposed, and r²SCAN+rVV10, optB88-vdW and RPBE are single points on those structures. optB88-vdW is close kin to rev-vdW-DF2, so their agreement shows little. RPBE has no dispersion, so it binds large fragments too weakly, to the slab and to each other. A star marks what is adsorbed. Energies are electronic, with no zero-point energy unless they say so. PET-MAD ran with D3 dispersion. The slab is Ir96, with its lowest 64 atoms held, in a cell of 1.03 nm² by 30 Å, with a dipole correction. Its k-mesh is 2×2 shifted for structures and 3×3 shifted for energies, which are extrapolated from a Gaussian smearing of 0.2 eV. Each energy had a search for lower electronic states. rev-vdW-DF2's also tested for a magnet, and the other methods have spin only where it found one. In a bond or a structure the slab's atoms are marked (s) and the layer's (l), and z is from the slab's highest atom under the layer alone. Atoms count as bonded within 1.22 times the sum of their covalent radii plus 0.1 Å, and hollows of different stacking aren't told apart. Wavenumbers are with the slab held still, so by the reduced mass the stretch of a bond to one of its atoms is too low, by up to about half where that atom is much the lighter. The layer is held still too, so the stretch of a heavy atom's bond to one of its light atoms can be several times too low. The layer serves as the surface. Its atoms stay near their places in the lowest arrangement found in which all touch the slab, and none of the slab's moves by over about 1.8 Å. Each energy is taken against that layer alone. Whatever the equation names is added to the whole layer. Whether such a layer would form, or last at a process's temperature, isn't tested here.", "the_layer_alone_in_rev-vdW-DF2": {"copies_by_their_bonds": {"Zn to 3 Ir": 10}, "contacts_of_bonding_length_between_copies": {"Zn–Zn": 21}}, "known_errors": ["Against 9 binding energies of H, O and small molecules on Ru, Rh and Ir, derived from measurements, the mean absolute error was 0.33 eV (29% of the mean size) in rev-vdW-DF2, 0.49 (43%) in r²SCAN+rVV10, 0.33 (29%) in optB88-vdW and 0.29 (25%) in RPBE. In rev-vdW-DF2, all of them were too strong. RPBE's error is mostly that of NH₃ and two alkanes, which it binds too weakly or not at all. In rev-vdW-DF2, 7 differences between them of over 0.2 eV (0.61 on average) were 25% off, and 100% had the right sign. So rev-vdW-DF2 missed our pass mark (0.2 eV and 25%, with differences under 50% off and 85% right in sign). Trends between faces are barely tested. No measured case had a halogen, a precursor or a large ligand, or was on Mo or a compound.", "That check is of clean faces. Among spectators only two values were checked, water's binding among O on Ru and CO's barrier to burning among O on Rh (with 0.44 of a layer, against the measured 0.5), and the mean absolute error was 0.18 eV (20% of the mean size) in rev-vdW-DF2, 0.33 (37%) in r²SCAN+rVV10, 0.18 (21%) in optB88-vdW and 0.27 (30%) in RPBE. These are too few for a pass.", "A lower arrangement may exist. A fragment that is no step's reactant has seldom had such a start.", "Of 161 random states and tops on covered faces, a search twice as long from another seed found one lower by over 0.1 eV for 29 (18%), by 1.12 eV at most, and only a higher one for 25. It found one for 1 of the 2 that had none.", "In 14 random cases with no spin in the narrower cells, VASP's r²SCAN+rVV10 gave the saddles' heights over their two ends within 0.008 eV of this program's on average (1.0% of their mean size), and 0.04 eV at worst."], "search": "The learned potential PET-MAD relaxed 40 starts, and then 16 changes to the lowest. Another learned potential relaxed the lowest again, with more starts. DFT relaxed 5 of the proposed structures.", "reaction": "C2H4(g) → C2H4*", "its_energy_eV": {"covered": {"rev-vdW-DF2": -1.02, "r²SCAN+rVV10": -1.22, "optB88-vdW": -0.97, "RPBE": 0.02, "range": "1.24 eV, 154% of their mean size (0.25 eV without RPBE)", "signs": "too near zero to tell"}, "clean": {"rev-vdW-DF2": -1.39, "r²SCAN+rVV10": -1.6, "optB88-vdW": -1.35, "RPBE": -0.61}}, "rise_from_the_clean_face_eV": {"rev-vdW-DF2": 0.37, "r²SCAN+rVV10": 0.38, "optB88-vdW": 0.38, "RPBE": 0.63, "range": "0.26 eV, 59% of their mean size (0.01 eV without RPBE)", "signs": "agree"}, "in_rev-vdW-DF2": {"bonded": "C to 1 Ir (×2)", "bonded_on_the_clean_face": "C to 1 Ir (×2)", "bonds_to_the_slab_Å": {"C1–Ir(s)": [2.15], "C4–Ir(s)": [2.15]}, "own_bonds_Å": {"C1–H2": 1.1, "C1–H3": 1.1, "C1–C4": 1.5, "C4–H5": 1.1, "C4–H6": 1.1}, "bader_charge_e": -0.25, "bader_charges_e": {"C1": -0.11, "H2": -0.0, "H3": -0.01, "C4": -0.11, "H5": -0.0, "H6": -0.01}, "work_function_eV": {"the_layer_alone": 4.64, "with_it": 4.61}, "wavenumbers_cm-1": "179 185 216 433 528 630 727 910 975 1027 1042 1160 1374 1390 2893 2900 2966 2986", "structure_Å": "C1 0.00 0.00 2.10; H2 -1.02 0.09 2.50; H3 0.52 -0.82 2.61; C4 0.75 1.30 2.10; H5 0.16 2.14 2.50; H6 1.73 1.25 2.61; Ir(s) -0.18 -0.58 0.05; Ir(s) 1.17 1.74 0.05"}, "run_times": ["a search for a fragment's layers with the learned potential PET-MAD (118 atoms): 1,803 s on 16 vCPUs (AMD EPYC).", "anneals by molecular dynamics, and relaxations with a learned potential, and not DFT (106 atoms): 132 s on one shared H100.", "relaxations with a learned potential, and not DFT, 2 runs (106 to 112 atoms): 1 to 14 s each on one shared H100.", "rev-vdW-DF2 relaxation of a slab in our DFT code, 9 runs (106 to 112 atoms): 66 to 363 s each on 16 vCPUs (AMD EPYC, Intel Xeon).", "rev-vdW-DF2 single point on a slab in our DFT code, with a search for lower electronic states, 4 runs (106 to 112 atoms): 44 to 972 s each on 16 vCPUs (AMD EPYC, Intel Xeon).", "a search for a fragment's poses with the learned potential PET-MAD (112 atoms): 309 s on 16 vCPUs (Intel Xeon).", "r²SCAN+rVV10 single point on a slab in our DFT code, with a search for lower electronic states, 2 runs (106 to 112 atoms): 250 to 1,244 s each on 16 vCPUs (AMD EPYC, Intel Xeon).", "optB88-vdW single point on a slab in our DFT code, with a search for lower electronic states, 2 runs (106 to 112 atoms): 170 to 206 s each on 16 vCPUs (Intel Xeon).", "RPBE single point on a slab in our DFT code, with a search for lower electronic states, 2 runs (106 to 112 atoms): 61 to 113 s each on 16 vCPUs (AMD EPYC, Intel Xeon).", "rev-vdW-DF2 force constants of an adsorbate by finite differences in our DFT code (112 atoms): 925 s on 16 vCPUs (AMD EPYC)."]}